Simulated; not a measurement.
{"formula": "Ag2PdF8", "space_group": "C2/m", "property": "altermagnetism and spin splitting", "method": {"name": "r²SCAN", "program": "dft", "known_error": "Its classing of a given order agreed with a second analysis for all 137 antiferromagnets in our tests, so it is as sure as the calculated order and structure."}, "notes": ["The remaining notes are on the crystal's structure and ground state.", "r²SCAN can choose the wrong magnetic order, or give one to a crystal that really has none."], "caution": "The crystal's structure or ground state is in some doubt; see the notes after the results.", "structure": {"cell": {"a": 9.01, "b": 7.105, "c": 4.659, "beta": 96.83}, "sites": [["Ag", "4i", 0.3582, 0, 0.7309], ["Pd", "2a", 0, 0, 0], ["F", "4i", 0.1259, 0, 0.6941], ["F", "4i", 0.4159, 0, 0.2476], ["F", "8j", 0.1302, 0.1877, 0.1932]], "relaxed_in": "r²SCAN", "starting_structure": "a calculated one from the Alexandria database"}, "values": {"is_altermagnet": false, "largest_spin_moment_within_a_sphere_μB": 0.5}, "ground_state": {"method": "r²SCAN", "program": "dft", "energy_above_hull_meV_per_atom": 37, "magnetic_order": "antiferromagnetic"}, "notes_on_the_results": {"notes": ["In the calculated order, spins are opposed in all of the Ag–Ag pairs at 3.36 Å and in all at 3.53 Å. The real crystal's pattern can be another.", "It isn't an altermagnet, since a translation takes one spin's atoms to the other's, which makes the two spins' bands the same at every k-point. None of the orders that were searched is one.", "The remaining notes are on the crystal's structure and ground state.", "Without a U, the gap in r²SCAN of a compound with moments on an open d shell can be several times too narrow."]}}